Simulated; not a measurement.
{"formula": "Cu5Zn8", "space_group": "I-43m", "property": "Bader charges", "method": {"name": "r²SCAN, with Bader's analysis of the density", "program": "our DFT code", "known_error": "In our tests on over 100 crystals, our DFT code's and VASP's mean charges of an element differed by 0.01 e in the median, and by about 0.3 e at most, in perchlorates, where our DFT code's match a calculation with all the electrons."}, "notes": ["Sites are numbered by element in the order of the structure's list, and are given only where an element's atoms differ by 0.05 e or more.", "A Bader charge is not an oxidation state: in a salt it's usually smaller, and in an alloy it also counts how the atoms share the space.", "Our own script averages the atoms' charges, and gives any maximum of the density on a bond between two like atoms of a non-metal or metalloid to those atoms.", "Electrons between the atoms, as in an electride, count as an atom's unless the density has a maximum there."], "structure": {"cell": {"a": 8.737}, "sites": [["Cu", "8c", 0.1723, 0.1723, 0.1723], ["Cu", "12e", 0.356, 0, 0], ["Zn", "8c", 0.3907, 0.3907, 0.3907], ["Zn", "24g", 0.1867, 0.1867, 0.4654]], "relaxed_in": "r²SCAN", "starting_structure": "a measured one from the Crystallography Open Database"}, "values": {"mean_charges_e": {"Cu": -0.18, "Zn": 0.11}, "charges_of_unlike_sites_e": {"Cu1": -0.21, "Cu2": -0.16}, "mean_basin_volumes_Å3": {"Cu": 12.7, "Zn": 12.9}}, "ground_state": {"method": "r²SCAN", "program": "our DFT code", "energy_above_hull_meV_per_atom": 0, "magnetic_order": "none"}, "run_times": {"this_property": ["Our DFT code, r²SCAN single point with Bader charges (26 atoms, 7×7×7 k-mesh): 32 s on 16 vCPUs (AMD EPYC)."]}}